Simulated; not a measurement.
{"formula": "NiPd3Ge2", "space_group": "Ibam", "property": "Bader charges", "method": {"name": "r²SCAN, with Bader's analysis of the density", "program": "our DFT code", "known_error": "In our tests on over 100 crystals, our DFT code's and VASP's mean charges of an element differed by 0.01 e in the median, and by about 0.3 e at most, in perchlorates, where our DFT code's match a calculation with all the electrons."}, "notes": ["Sites are numbered by element in the order of the structure's list, and are given only where an element's atoms differ by 0.05 e or more.", "A Bader charge is not an oxidation state: in a salt it's usually smaller, and in an alloy it also counts how the atoms share the space.", "Our own script averages the atoms' charges, and gives any maximum of the density on a bond between two like atoms of a non-metal or metalloid to those atoms.", "Electrons between the atoms, as in an electride, count as an atom's unless the density has a maximum there."], "structure": {"cell": {"a": 5.246, "b": 12.617, "c": 5.263}, "sites": [["Ni", "4a", 0, 0, 0.25], ["Pd", "4b", 0.5, 0, 0.25], ["Pd", "8j", 0.2475, 0.1823, 0], ["Ge", "8j", 0.2291, 0.8745, 0]], "relaxed_in": "r²SCAN", "starting_structure": "a calculated one from the Alexandria database"}, "values": {"mean_charges_e": {"Ni": -0.04, "Pd": -0.22, "Ge": 0.35}, "charges_of_unlike_sites_e": {"Pd1": -0.32, "Pd2": -0.17}, "mean_basin_volumes_Å3": {"Ni": 11.3, "Pd": 16.4, "Ge": 13.3}}, "ground_state": {"method": "r²SCAN", "program": "our DFT code", "energy_above_hull_meV_per_atom": 38, "magnetic_order": "none"}, "run_times": {"this_property": ["Our DFT code, r²SCAN single point with Bader charges (12 atoms, 480 k-points): 83 s on 4 vCPUs (Intel Xeon)."]}}